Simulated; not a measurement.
{"formula": "K2MnHf3S8", "space_group": "R3m", "property": "magnetic ground state among collinear orders", "method": {"name": "r²SCAN+rVV10", "program": "dft", "known_error": "On insulators without a U in our tests, it told rightly whether a magnet has a net moment or is an antiferromagnet in 124 of 135, missed measured ordered moments by 0.4 μB on average, and gave an order to 9 of 22 that really have none. Its competing phases and elements may have used any of our builds. Put on one zero, their energies agreed within 0.13 meV per atom in nine of ten, but about one magnetic run in fifty ended in another state."}, "notes": ["The moments are spins alone, and a site's is that within a sphere whose radius is about 0.4 of its atom's shortest bond.", "The values with spin–orbit coupling rest on a further run, with no atom moved and the spins started along c. All the others leave it out.", "Without a U, the gap in r²SCAN+rVV10 of a compound with moments on an open d shell can be several times too narrow.", "The nearest spins form triangles, whose three spins can't all be opposed. So a non-collinear order, which this search leaves out, may be lower."], "caution": "Some of these results are doubtful; see the notes after them.", "values": {"magnetic_order": "antiferromagnetic", "kind_of_order_is_decided_in_this_method": true, "net_moment_μB_per_formula_unit": 0.0, "site_moments_μB": {"Mn": [4.32, -4.32]}, "with_spin_orbit": {"sizes_of_spin_moments_μB": {"Mn": 4.32}}, "without_it_on_the_same_k_points": {"sizes_of_spin_moments_μB": {"Mn": 4.32}}, "list_of_orders": [{"order": "the ground state's order (spins opposed in 2/3 of the Mn–Mn pairs at 7.36 Å and 1/3 at 8.90 Å)", "energy_meV_per_magnetic_atom": -8.4}, {"order": "spins opposed in 2/3 of the Mn–Mn pairs at 7.36 Å and 2/3 at 8.90 Å", "energy_meV_per_magnetic_atom": -8.3}, {"order": "spins opposed in none of the Mn–Mn pairs at 7.36 Å and all at 8.90 Å", "energy_meV_per_magnetic_atom": -0.1}, {"order": "parallel spins", "energy_meV_per_magnetic_atom": 0}]}, "structure": {"cell": {"a": 7.359, "c": 23.472}, "sites": [["K", "3a", 0, 0, 0], ["K", "3a", 0, 0, 0.3487], ["Mn", "3a", 0, 0, 0.5043], ["Hf", "9b", 0.1642, 0.8358, 0.8322], ["S", "3a", 0, 0, 0.2242], ["S", "3a", 0, 0, 0.7695], ["S", "9b", 0.164, 0.836, 0.1059], ["S", "9b", 0.1706, 0.8294, 0.5606]], "relaxed_in": "r²SCAN+rVV10", "starting_structure": "a calculated one from the Alexandria database"}, "ground_state": {"method": "r²SCAN+rVV10", "program": "dft", "energy_above_hull_meV_per_atom": 18}, "notes_on_the_results": {"notes": ["By their coarse meshes of k-points, the list's energies can be several meV off.", "Spins are opposed in 2/3 of the Mn–Mn pairs at 7.36 Å and in 1/3 at 8.90 Å. The spins form alternating (101) layers, 6.2 Å apart. With its spins parallel, the net moment is 5.00 μB per formula unit, which counts the spin outside the spheres too.", "This is the lowest state found from four collinear starts. The list's distances and energies, per Mn, are from rougher runs with fewer k-points, on the structure relaxed from parallel spins. With the full k-points, and relaxed only where that promised a gain, this state lies 8.2 meV per Mn below parallel spins. Relaxing this order promised next to no gain, so its structure is the one to which the parallel start relaxed."]}}